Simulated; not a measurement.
{"formula": "K6Na3GaSb4", "space_group": "P6_3/mmc", "property": "point defect", "of": {"defect": "C on Sb's site", "site": ["Sb", "6h", 0.482, 0.964, 0.25]}, "method": {"name": "DD-RSH-CAM supercell at one k-point, with the atoms held where r²SCAN+rVV10 left them after a search in PBEsol, and corrected for its size", "program": "Our DFT code for the hybrid's energies, with VASP 6.6.1 for the search and the defect's orbitals, our DFT code for the band gap and the permittivities, our DFT code for the step to the valence-band top, and pydefect 0.10.1 for the correction", "known_error": "Four deep acceptors' levels were 0.4 to 1.2 eV deeper than measured. Any check of this hybrid's levels against measurement, here or in the notes, used r²SCAN's step from the supercell's highest filled level to the valence-band top. None was repeated with the hybrid's own step, which is used here. That step is calculated in our DFT code. Those checks against measurement, and any on this hybrid's levels in the notes, took its energies from VASP, and weren't repeated with our DFT code's, which are used here."}, "notes": ["Charges from +3 to −1 were calculated, in a supercell of 56 atoms whose images lie 10.1 Å apart. There, at one mean-value k-point, away from Γ, VASP relaxed 18 defect structures with PBEsol, and then, with r²SCAN+rVV10, the best at each charge that the defect held. A relaxation stops, often at its first step in the second functional, once it is predicted to gain under 4 meV more in the first or 8 meV in the second, and that gain is counted. One that runs out of steps may have up to 50 meV left. The size correction (after Kumagai and Oba) uses a static permittivity of 9.8 to 12.2 by axis. Of two sites it is on the one that is lowest at a charge of −1, by 1.86 eV in PBEsol. Its other charges were started only there, and on another site its levels may differ.", "The remaining notes are on the crystal's structure and ground state.", "Without spin–orbit coupling, a narrow gap in r²SCAN+rVV10 of a compound of Sb, Te, Hg or Tl can be too wide as well as too narrow."], "caution": "Some of these results are doubtful; see the notes after them.", "structure": {"cell": {"a": 10.103, "c": 10.422}, "sites": [["K", "12k", 0.208, 0.416, 0.5384], ["Na", "6h", 0.1153, 0.2306, 0.25], ["Ga", "2c", "1/3", "2/3", 0.25], ["Sb", "2a", 0, 0, 0], ["Sb", "6h", 0.482, 0.964, 0.25]], "relaxed_in": "r²SCAN+rVV10", "starting_structure": "a calculated one from the Materials Project"}, "values": {"host_band_gap_eV": 1.72, "stable_charges": [2, 1, 0, -1], "transition_levels": [{"charges": "+2/+1", "above_valence_band_eV": 0.56, "below_conduction_band_eV": 1.16}, {"charges": "+1/0", "above_valence_band_eV": 0.66, "below_conduction_band_eV": 1.06}, {"charges": "0/-1", "above_valence_band_eV": 1.36, "below_conduction_band_eV": 0.36}]}, "ground_state": {"method": "r²SCAN+rVV10", "program": "our DFT code", "energy_above_hull_meV_per_atom": 0, "magnetic_order": "none"}, "notes_on_the_results": {"notes": ["VASP then ran DD-RSH-CAM on five of the defect's structures and on the perfect cell, with the atoms held. Those are the states that were stable in r²SCAN or might become so, and the hybrid hasn't tested any other charge. The valence-band top is the perfect cell's highest level, moved by DD-RSH-CAM's own step from its k-point to the true top, and the gap of 1.7 eV is DD-RSH-CAM's by our DFT code. These values leave out spin–orbit coupling, which narrows the ground state's gap by 0.07 eV. The step from the perfect cell's highest filled level to the valence-band top is 0.23 eV, by two DD-RSH-CAM runs in our DFT code on r²SCAN+rVV10's structures: the perfect supercell at its one k-point, and the crystal's own cell on a k-mesh. Having only one k-point shifts that level, usually downwards through the exact exchange, and counting the step from it cancels that error. DD-RSH-CAM's share of exact exchange falls from 100% at short range to 15% at long range, which is the inverse of the crystal's electronic permittivity, and is half way between at 0.5 Å. Our DFT code then ran each of VASP's DD-RSH-CAM supercells again, with its own PAW files, starting from VASP's spins, and sought no other spin. The hybrid's energies and forces, the potentials for its size corrections and the perfect cell's levels are all our DFT code's. VASP's runs give only the shapes and heights of the defect's orbitals, which decide whether a state counts, and the atoms' shares of the spin.", "As the Fermi level rises through the gap, the defect's charge goes from +2 to +1, then 0, then −1. (+2/+1) lies 0.56 eV above the valence-band top and 1.16 eV below the conduction-band bottom. (+1/0) lies 0.66 eV above the valence-band top and 1.06 eV below the conduction-band bottom. (0/−1) lies 1.36 eV above the valence-band top and 0.36 eV below the conduction-band bottom.", "Counting from the valence-band top, the study from r²SCAN+rVV10's energies, in HSE06's gap of 1.4 eV, has (+2/+1) at 0.29 eV; (+1/0) unsettled at 0.39 eV; (0/−1) at 1.12 eV. That puts (+2/+1) 1.09 eV and (0/−1) 0.26 eV below HSE06's conduction-band bottom. That study's energy at a charge of 0 isn't plain r²SCAN's, whose self-interaction tends to spread a carrier. The trapped hole's energy is taken from its orbital, as calculated in the same structure without that carrier.", "At a charge of −1, it has 1 Ga at 1.91 Å, 1 Na at 2.60 Å and 3 K at 3.00 to 3.77 Å, where Sb had 1 Ga at 2.60 Å, 2 Na at 3.38 Å and 4 K at 3.61 Å (of which 1 K is now 3.94 Å away and 1 Na is now 4.07 Å away), and lies 0.6 Å off the site. At a charge of 0, with one unpaired electron and 74% of the atoms' spin on one C, it has 1 Ga at 1.92 Å, 1 Na at 2.62 Å and 2 K at 3.08 to 3.16 Å, where Sb had 1 Ga at 2.60 Å, 2 Na at 3.38 Å and 4 K at 3.61 Å (of which 2 K are now 4.00 to 4.19 Å away and 1 Na is now 4.23 Å away), and lies 0.7 Å off the site. At a charge of +1, it has 1 Ga at 1.86 Å and 1 Na at 2.40 Å, where Sb had 1 Ga at 2.60 Å, 2 Na at 3.38 Å and 4 K at 3.61 Å (of which 4 K are now 4.75 to 5.46 Å away and 1 Na is now 5.09 Å away), and lies 2.4 Å off the site. At a charge of +2, with one unpaired electron and 77% of the atoms' spin on one C and one Sb, it has 1 Ga at 1.90 Å, 1 Sb at 2.18 Å and 1 Na at 2.39 Å, where Sb had 1 Ga at 2.60 Å, 2 Na at 3.38 Å and 4 K at 3.61 Å (of which 4 K are now 4.98 to 5.30 Å away and 1 Na is now 5.09 Å away), and lies 2.7 Å off the site.", "With self-interaction taken out, the study in r²SCAN traps a hole 1.12 eV from the valence-band top, at a charge of 0. Methods can differ by half an eV or more on such a carrier, even on one structure.", "At a charge of +1 and +2 it has moved so far that it is really an interstitial beside a vacancy. Only the nearest neighbours are listed, so longer bonds may be left out.", "In r²SCAN another spin lay about as low at a charge of +1. The hybrid wasn't run with that spin, so such a charge may be more stable than it seems here.", "The charge +1 is stable by only 0.05 eV, which is within this method's error, so it may not be stable at all."]}, "run_times": {"this_property": ["Our DFT code, r²SCAN DFPT permittivity and Born charges with their ground state (28 atoms, 3×3×3 k-mesh, 4×4×4 k-mesh for the density and further k-points of its own for the field's response): 4.6 min on 16 vCPUs (Intel Xeon).", "Our DFT code, RPA@r²SCAN dielectric matrix at one q-point with its ground state (28 atoms, 1 k-point, 3,843 empty bands, 100 eV screening cutoff): 5.2 min on 16 vCPUs (Intel Xeon).", "Our DFT code, DD-RSH-CAM single point (28 atoms, 2×2×2 k-mesh): 64 s on 32 vCPUs (AMD EPYC).", "Our DFT code, DD-RSH-CAM's screened stand-in single point with band energies (28 atoms, 2×2×2 k-mesh, bands at 1 k-point): 2.2 min on 32 vCPUs (Intel Xeon).", "Our DFT code, r²SCAN single point (28 atoms, 3×3×3 k-mesh): 24 s on 4 vCPUs (AMD EPYC).", "Our DFT code, r²SCAN single point (28 atoms, 4×4×4 k-mesh): 7 s on 16 vCPUs (AMD EPYC).", "Our DFT code, r²SCAN single point with band energies, 3 runs (28 atoms, 3×3×3 k-mesh): from 12 s (bands at 6 k-points) to 18 s (bands at 18 k-points) on 16 vCPUs (AMD EPYC), summing to 45 s.", "Our DFT code, r²SCAN single point with band energies (28 atoms, 3×3×3 k-mesh, bands at 4 k-points): 36 s on 4 vCPUs (AMD EPYC).", "Our DFT code, HSE06 single point with band energies (28 atoms, 2×2×2 k-mesh, bands at 1 k-point): 2.2 min on 32 vCPUs (AMD EPYC).", "Our DFT code, r²SCAN DFPT Γ-point phonons, permittivity and Born charges with their ground state (28 atoms, 3×3×3 k-mesh, 4×4×4 k-mesh for the density and further k-points of its own for the field's response): 5.2 min on 16 vCPUs (AMD EPYC).", "pydefect, finite-size charge corrections, 32 runs: 2 to 4 s each on 4 vCPUs, summing to 83 s.", "Our DFT code, DD-RSH-CAM single point of the perfect supercell for the step to the valence-band top (56 atoms, 1 k-point): 28 s on 16 vCPUs (Intel Xeon).", "Our DFT code, DD-RSH-CAM single point with band edges for the step to the valence-band top (28 atoms, 27 k-points): 30 s on 16 vCPUs (Intel Xeon).", "Our DFT code, DD-RSH-CAM single point of a supercell, 6 runs (56 atoms, 1 k-point): from 7.2 min to 23 min (both of those: spin-polarised) on 4 vCPUs (Intel Xeon), summing to 80 min.", "Its runs, timed or not, include those on the perfect crystal, and the semilocal search for the defect's structures."]}}